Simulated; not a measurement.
{"series": "Exchange of hydroxide, oxide or water for H₃PO₄, to give M(IV) with 1 × phosphate, at a net charge of +2", "what_changes": "the element M", "about": "These values are gathered from the members' own records, and the series may have further members that aren't given here. A pair of members is compared in the methods that have both. The methods disagree on it if two put it in opposite orders, each by more than any stated margin, and it's otherwise too close to tell if one is within that margin. Signs are counted likewise. A percentage is null where the mean size is within the margin. Agreement between methods doesn't show that they're right.", "quantities": [{"quantity": "log₁₀ K of exchange, with 12 outer waters", "methods_and_checks": ["Single points in def2-TZVPD and SMD water, with any CCSD(T) in a local approximation (DLPNO) and near its basis limit, on B3LYP-D4's structures and vibrations of the lowest forms that a learned potential proposed, at 25 °C. Any CCSD(T) has ωB97M-V's outer waters. All methods share their arrangements, which scatter by about 6 kJ/mol a solute, so small differences between members may be chance. We found too few measured constants of this sort to check it. As a rough guide, this is the check of our binding constants. Against 553 binding constants that were measured, or follow from measured constants, ωB97M-V's values with 12 outer waters were 2.5 powers of ten off on average (50% of their mean size), with a mean error of +1.8.", {"for": ["Ti"], "about": "The local approximation can err more for a metal's oxo ions than for other species. On seven such reactions it was within 0.04 eV of canonical CCSD(T) for four, and off by 1.0, 2.2 and 2.3 powers of ten for the rest, the last being for HMnO₄'s pKa with no outer waters, which it puts at −2.0 against the canonical −4.3 (about 50% off)."}], "members": [{"member": "Ti", "note": "[TiO(H₂O)₅]²⁺ + H₃PO₄ ⇌ [TiO(H₃PO₄)(H₂O)₄]²⁺ + H₂O.", "ωB97M-V": -0.1, "PBE0-D3(BJ)": -0.9, "r²SCAN-D4": -1.4, "CCSD(T)": -0.7}, {"member": "Zr", "note": "[Zr(OH)₂(H₂O)₆]²⁺ + H₃PO₄ ⇌ [Zr(H₂PO₄)(OH)(H₂O)₆]²⁺ + H₂O.", "ωB97M-V": 2.9, "PBE0-D3(BJ)": 3.5, "r²SCAN-D4": 1.4}, {"member": "Hf", "note": "[Hf(OH)₂(H₂O)₆]²⁺ + H₃PO₄ ⇌ [Hf(HPO₄)(H₂O)₆]²⁺ + 2 H₂O.", "ωB97M-V": 7.4, "PBE0-D3(BJ)": 7.0, "r²SCAN-D4": 4.8, "CCSD(T)": 8.6}], "agreement": {"margin": 0.5, "all methods": {"on_each_member's_sign": {"agree": 2, "disagree": 0, "too_close_to_tell": 1}, "on_each_pair's_order": {"agree": 3, "disagree": 0}}, "PBE0-D3(BJ) against ωB97M-V": {"on_each_member's_sign": {"agree": 2, "disagree": 0, "too_close_to_tell": 1}, "on_each_pair's_order": {"agree": 3, "disagree": 0}, "mean_difference": -0.2, "mean_absolute_difference_as_percent_of_the_mean_size": 17.3, "mean_absolute_difference_in_changes_between_members_as_percent_of_their_mean_size": 18.7}, "r²SCAN-D4 against ωB97M-V": {"on_each_member's_sign": {"agree": 2, "disagree": 0, "too_close_to_tell": 1}, "on_each_pair's_order": {"agree": 3, "disagree": 0}, "mean_difference": -1.8, "mean_absolute_difference_as_percent_of_the_mean_size": 51.9, "mean_absolute_difference_in_changes_between_members_as_percent_of_their_mean_size": 17.3}, "CCSD(T) against ωB97M-V": {"on_each_member's_sign": {"agree": 1, "disagree": 0, "too_close_to_tell": 1}, "on_each_pair's_order": {"agree": 1, "disagree": 0}, "mean_difference": 0.3, "mean_absolute_difference_as_percent_of_the_mean_size": 24.0, "mean_absolute_difference_in_changes_between_members_as_percent_of_their_mean_size": 24.0}}}, {"quantity": "log₁₀ K of exchange, with no outer waters", "methods_and_checks": ["Single points in def2-TZVPD and SMD water, with any CCSD(T) in a local approximation (DLPNO) and near its basis limit, on B3LYP-D4's structures and vibrations of the lowest forms that a learned potential proposed, at 25 °C. Each species' form was chosen by ωB97M-V, allowing for outer waters, and so needn't be its lowest without them, or in another method. We found too few measured constants of this sort to check it. As a rough guide, this is the check of our binding constants. Against 553 binding constants that were measured, or follow from measured constants, ωB97M-V's values with no outer waters were 9.3 powers of ten off on average (185% of their mean size), with a mean error of +9.3.", {"for": ["Ti"], "about": "The local approximation can err more for a metal's oxo ions than for other species. On seven such reactions it was within 0.04 eV of canonical CCSD(T) for four, and off by 1.0, 2.2 and 2.3 powers of ten for the rest, the last being for HMnO₄'s pKa with no outer waters, which it puts at −2.0 against the canonical −4.3 (about 50% off)."}], "members": [{"member": "Ti", "note": "[TiO(H₂O)₅]²⁺ + H₃PO₄ ⇌ [TiO(H₃PO₄)(H₂O)₄]²⁺ + H₂O.", "ωB97M-V": -0.1, "PBE0-D3(BJ)": 1.0, "r²SCAN-D4": 0.4, "LC-ωPBE-D3(BJ)": 0.7, "CCSD(T)": -0.7}, {"member": "Zr", "note": "[Zr(OH)₂(H₂O)₆]²⁺ + H₃PO₄ ⇌ [Zr(H₂PO₄)(OH)(H₂O)₆]²⁺ + H₂O.", "ωB97M-V": 6.4, "PBE0-D3(BJ)": 6.8, "r²SCAN-D4": 5.9, "LC-ωPBE-D3(BJ)": 7.2}, {"member": "Hf", "note": "[Hf(OH)₂(H₂O)₆]²⁺ + H₃PO₄ ⇌ [Hf(HPO₄)(H₂O)₆]²⁺ + 2 H₂O.", "ωB97M-V": 8.3, "PBE0-D3(BJ)": 8.9, "r²SCAN-D4": 7.5, "LC-ωPBE-D3(BJ)": 10.0, "CCSD(T)": 9.6}], "agreement": {"margin": 0.5, "all methods": {"on_each_member's_sign": {"agree": 2, "disagree": 1}, "on_each_pair's_order": {"agree": 3, "disagree": 0}}, "PBE0-D3(BJ) against ωB97M-V": {"on_each_member's_sign": {"agree": 2, "disagree": 0, "too_close_to_tell": 1}, "on_each_pair's_order": {"agree": 3, "disagree": 0}, "mean_difference": 0.7, "mean_absolute_difference_as_percent_of_the_mean_size": 14.2, "mean_absolute_difference_in_changes_between_members_as_percent_of_their_mean_size": 8.3}, "r²SCAN-D4 against ωB97M-V": {"on_each_member's_sign": {"agree": 2, "disagree": 0, "too_close_to_tell": 1}, "on_each_pair's_order": {"agree": 3, "disagree": 0}, "mean_difference": -0.267, "mean_absolute_difference_as_percent_of_the_mean_size": 12.2, "mean_absolute_difference_in_changes_between_members_as_percent_of_their_mean_size": 15.5}, "LC-ωPBE-D3(BJ) against ωB97M-V": {"on_each_member's_sign": {"agree": 2, "disagree": 0, "too_close_to_tell": 1}, "on_each_pair's_order": {"agree": 3, "disagree": 0}, "mean_difference": 1.1, "mean_absolute_difference_as_percent_of_the_mean_size": 22.3, "mean_absolute_difference_in_changes_between_members_as_percent_of_their_mean_size": 10.7}, "CCSD(T) against ωB97M-V": {"on_each_member's_sign": {"agree": 1, "disagree": 0, "too_close_to_tell": 1}, "on_each_pair's_order": {"agree": 1, "disagree": 0}, "mean_difference": 0.35, "mean_absolute_difference_as_percent_of_the_mean_size": 22.6, "mean_absolute_difference_in_changes_between_members_as_percent_of_their_mean_size": 22.6}}}, {"quantity": "the product's shortest bond from the centre to that ligand, in Å", "methods_and_checks": ["B3LYP-D4 in C-PCM water, with no outer waters. Each species' form was chosen by ωB97M-V, allowing for outer waters, and so needn't be its lowest without them, or in another method."], "members": [{"member": "Ti", "note": "In [TiO(H₃PO₄)(H₂O)₄]²⁺.", "B3LYP-D4": 2.002}, {"member": "Zr", "note": "In [Zr(H₂PO₄)(OH)(H₂O)₆]²⁺.", "B3LYP-D4": 2.083}, {"member": "Hf", "note": "In [Hf(HPO₄)(H₂O)₆]²⁺.", "B3LYP-D4": 2.117}]}]}